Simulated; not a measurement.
{"formula": "LaY2Cu6", "space_group": "P6/mmm", "property": "optical response and colour of a metal", "method": {"name": "r²SCAN", "program": "dft", "known_error": "In our tests on 21 metals, its reflectance near 633 nm missed the measured one by 4 percentage points in the median, but by 19 to 28 in copper, TiN and AuAl₂, and in an earlier test by 38 in VN."}, "notes": ["The spectrum is that of independent particles, without local fields or spin–orbit coupling. The free electrons' damping isn't calculated, but taken as 0.1 eV. The transitions between bands are smeared by 0.1 eV, and their lifetimes, which would smooth peaks and dips, are left out.", "A reflectance is a flat surface's at normal incidence, and the colour is that of its mirror reflection in daylight. They and ε are means over polarisations. The film is free-standing and has that mean ε, and the sunlight is AM1.5G. The sphere is far smaller than the wavelength, and a value for a range is a mean over photon energy. The dip is the lowest clear local minimum from 390 to 750 nm, and its place is only rough.", "r²SCAN puts the filled d bands of Cu too high, so any transitions from them begin too low, in a true metal by some tenths of an eV. r²SCAN misplaces the f levels of La, so the transitions from or to them are unreliable.", "The lowest plasmon is taken as the first energy at which ε₁ rises through zero with an ε₂ under 2, or under 5 if that zero is sharp. The strongest peak of energy loss can lie far higher. Over 8 eV ε₁ often grazes zero, so the plasmon can be many eV wide, and another zero could have counted. Its energy hasn't been tested against measurement."], "structure": {"cell": {"a": 7.338, "c": 3.658}, "sites": [["La", "1a", 0, 0, 0], ["Y", "2c", "1/3", "2/3", 0], ["Cu", "6k", 0.3369, 0, 0.5]], "relaxed_in": "r²SCAN", "starting_structure": "a calculated one from the Alexandria database"}, "values": {"unscreened_plasma_energy_of_free_electrons_eV": 4.92, "least_unscreened_plasma_energy_over_polarisations_eV": 4.37, "polarisation_of_plasmon_and_onset": "across c", "lowest_plasmon_eV": 12.15, "interband_onset_eV": null, "reflectance_percent": {"450 nm": 44, "550 nm": 66, "633 nm": 79, "650 nm": 79}, "permittivity_at_633_nm": {"ε1": -14, "ε2": 7.7}, "dip_in_reflectance": {"wavelength_nm": 490, "reflectance_percent": 40}, "interband_ε2": {"0.5 eV": 76, "0.75 eV": 53, "1 eV": 43, "1.25 eV": 35, "1.5 eV": 22, "2 eV": 6.8, "3 eV": 9.5, "5 eV": 4.7}, "plasmonic_quality_−ε1/ε2_at_633_nm": 1.8, "colour_CIELAB": {"L*": 84, "a*": 9, "b*": 21, "C*": 22}, "sunlight_absorbed_by_an_opaque_piece_percent": 30, "daylight_through_a_10_nm_film_percent": 50, "width_of_hyperbolic_range_eV": 0.0, "absorption_of_a_small_sphere_in_water_um2_per_um3": {"400 to 700 nm": 27, "700 to 1350 nm": 3.1}, "mean_interband_ε2_from_800_to_2500_nm": 44}, "ground_state": {"method": "r²SCAN", "program": "dft", "energy_above_hull_meV_per_atom": 16, "magnetic_order": "none"}, "notes_on_the_results": {"notes": ["The free electrons' plasma energy is 4.92 eV (5.2 across c and 4.4 along c). The plasmon is given for light polarised across c, where the crystal conducts best. That polarisation's ε₁ first rises through zero at 5.60 eV, but with an ε₂ of 3.1 that is too damped to count as a plasmon. With such a loss a zero counts only if its width is under a fifth of its energy, and this one's width is 1.16 eV. The lowest zero that is sharp, or has little loss, is the plasmon at 12.15 eV.", "Up to 8 eV, the mean ε₂ of the transitions between bands has local peaks of 9.5 at 3.0 eV and 5.4 at 6.1 eV. For light polarised across c, the ε₂ of the transitions between bands is already over 1 at 0.3 eV, the lowest energy that is looked at, so no onset is given. A clear window, in which it stays under 1 just above the plasmon, is looked for only where the plasmon lies under 5 eV.", "At 633 nm, depending on the polarisation, it reflects 81% across c and 74% along c, a contrast of 7 points.", "Between 0.5 and 5 eV, a small sphere of it in water absorbs with its most prominent peak at 2.36 eV, where its cross-section for each volume is 50 μm² per μm³ and ε is −3.9 + 4.6i for the polarisation that absorbs most. By 5 eV that cross-section has risen further, to 105. The sphere's plasmon needs ε₁ near −3.5 and a small ε₂.", "From 2.62 eV to 3.10 eV, ε₁ is negative for one polarisation and positive for another, and that is the widest of several such stretches. But to count as hyperbolic it has to be larger in size than ε₂ in both, and no such range is 0.05 eV wide. Within that stretch it comes nearest at 2.80 eV, where ε is −2.8 + 9.5i across c and 1.6 + 9.0i along c."]}, "run_times": {"this_property": ["r²SCAN single point with independent-particle optics (9 atoms, 432 k-points, 148 bands, k·p interpolation between the k-points): 88 s on 4 vCPUs (AMD EPYC)."]}}